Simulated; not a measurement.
{"formula": "La4Pd12Ag", "space_group": "Im-3m", "property": "relaxed structure and formation energy", "method": {"name": "r²SCAN", "program": "dft", "known_error": "On alloys and other crystals with few anions or none in our tests, it missed measured formation enthalpies by 0.05 eV per atom and volumes by 1.5% on average. Its competing phases and elements may have used any of our builds. Put on one zero, their energies agreed within 0.13 meV per atom in nine of ten, but about one magnetic run in fifty ended in another state."}, "notes": ["A learned potential took the relaxation's first steps, and DFT finished it. No distortion of lower symmetry was looked for, except any that an order of spins or orbitals brings, so the crystal may be unstable against one.", "The hull is built from a list of measured and predicted phases of these elements, in the same method. Most of those were relaxed by a learned potential and then loosely by DFT, which in a few left the potential's cell as it was.", "In our tests the cohesive energies of 22 transition metals missed by 0.4 eV per atom on average, and a compound carries its elements' errors in proportion.", "The states at the Fermi level are averaged over about 0.1 eV.", "A label such as Pd1 counts that element's sites, in the structure's order.", "The formation energy is relative to double hcp La, fcc Pd (ferromagnetic in r²SCAN, unlike the real metal; the moments lower that metal by about 10 meV per Pd atom) and fcc Ag.", "Our list of phases has no other structure of this formula, so none was compared."], "values": {"formation_energy_eV_per_atom": -0.763, "energy_above_hull_meV_per_atom": 9, "cohesive_energy_eV_per_atom": 4.75, "band_gap_eV": 0.0, "states_at_fermi_level_per_eV_per_atom": 0.24, "unenhanced_sommerfeld_coefficient_mJ_per_K2_per_mol_of_atoms": 0.56, "density_g_per_cm3": 9.93, "volume_Å3_per_atom": 19.09, "magnetic_order": "none", "dimensions_of_bonding": 3, "is_polar": false, "nearest_neighbours_Å": {"Pd–Ag": 2.63, "Pd–Pd": 2.75, "La–Pd": 3.06}, "neighbours": {"La": "12 Pd (6 at 3.06 and 6 at 3.10 Å) [distorted cuboctahedron]", "Pd1": "8 Pd (4 at 2.75 and 4 at 3.06 Å) and 4 La at 3.06 Å [cuboctahedron]", "Pd2": "1 Ag at 2.63 Å, 4 Pd at 2.75 Å and 4 La at 3.10 Å", "Ag": "6 Pd at 2.63 Å [octahedron]"}, "shortest_distances_of_other_pairs_Å": {"La–Ag": 3.75}, "lowest_mixture_of_other_formulas": [{"formula": "LaPd3", "space_group": "Pm-3m", "share_of_atoms": 0.941, "formation_energy_eV_per_atom": -0.82, "structure_is_from": "the Materials Project"}, {"formula": "Ag", "share_of_atoms": 0.059}], "energy_above_that_mixture_meV_per_atom": 9}, "structure": {"cell": {"a": 8.658}, "sites": [["La", "8c", 0.25, 0.25, 0.25], ["Pd", "12d", 0.25, 0, 0.5], ["Pd", "12e", 0.3034, 0, 0], ["Ag", "2a", 0, 0, 0]], "relaxed_in": "r²SCAN", "before_relaxation": {"source": "a calculated one from the Alexandria database", "space_group": "Im-3m", "cell": {"a": 8.721}, "sites": [["La", "8c", 0.25, 0.25, 0.25], ["Pd", "12d", 0.25, 0, 0.5], ["Pd", "12e", 0.3033, 0, 0], ["Ag", "2a", 0, 0, 0]]}}, "notes_on_the_results": {"notes": ["The relaxed crystal is itself among the listed phases, one from Alexandria.", "No lower state came from starting with parallel spins."]}, "run_times": {"relaxation_and_ground_state": ["The learned potential PET-MAD, first guess at the structure, which DFT may not use (17 atoms): 11 s on 4 vCPUs (AMD EPYC).", "r²SCAN single point, 5 runs (17 atoms): from 11 s (5×5×5 k-mesh, light settings) to 20 s (3×3×3 k-mesh, spin-polarised) on 4 vCPUs, summing to 80 s.", "r²SCAN relaxation (17 atoms, 5×5×5 k-mesh, 4 steps): 8 s on 16 vCPUs (AMD EPYC).", "r²SCAN single point with band energies (17 atoms, 6×6×6 k-mesh, bands at 47 k-points): 15 s on 16 vCPUs (AMD EPYC).", "Together these used 12 vCPU-minutes."]}}